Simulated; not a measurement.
{"formula": "Cs2Li14Pb3O14", "space_group": "Immm", "property": "phonon spectrum", "method": {"name": "harmonic phonons by finite displacements in r²SCAN", "program": "The DFT code for the forces and phonopy 4.13 for the interpolation, with our own scripts for the force constants and sums", "known_error": "In our tests of r²SCAN on insulators without moments, the highest optical frequency at Γ, without any longitudinal shift, was typically 1.3% from the measured one (91 crystals) and the entropy at 298 K 1.2% (62), with nine in ten within about 6 and 4%, but one soft polar mode was 30% too low."}, "notes": ["The force constants are from frozen waves at 5 distinct wavevectors, on a superlattice that is at least 14 Å across.", "The LO–TO splitting is from Born charges and ε∞ found by perturbation theory with r²SCAN.", "The optical frequencies at Γ are without the shift of the longitudinal modes.", "The sums over the modes are given whether or not the crystal survives to each temperature, and leave out anharmonicity and thermal expansion.", "An instability between the calculated wavevectors could be missed, as could a weak one to a uniform strain.", "The Debye temperature is that of a Debye spectrum with the same mean frequency, and can lie far from the usual one, which rests on the sound waves.", "The dispersion's lines are in the reciprocal axes of the conventional cell, and run from Γ up to the wave that doubles the primitive cell. A point with * is interpolated, which is least sure for the lowest branches, and can make a real mode imaginary. At ζ = 0 the longitudinal modes have their shift for that direction. Only the lowest and the highest modes are listed, and … stands for the rest.", "Wavevectors q are in the reciprocal axes of the conventional cell.", "The vibrations are calculated without spin–orbit coupling, which can shift them with such heavy atoms.", "The remaining notes are on the crystal's structure and ground state.", "The gap in r²SCAN is typically 20 to 30% too narrow, by our tests."], "values": {"has_imaginary_modes": false, "highest_frequency_cm-1": 693, "optical_frequencies_at_gamma_cm-1": [50, 62, 69, 70, 91, 96, 96, 108, 112, 121, 128, 131, 148, 166, 183, 198, 208, 215, 227, 232, 232, 233, 234, 235, 240, 240, 250, 256, 265, 265, 275, 292, 296, 298, 299, 300, 310, 310, 317, 321, 324, 325, 338, 345, 349, 362, 362, 365, 381, 384, 392, 402, 410, 416, 417, 424, 428, 431, 437, 442, 448, 455, 457, 458, 463, 470, 472, 477, 492, 494, 495, 505, 506, 506, 507, 507, 510, 516, 517, 520, 534, 535, 541, 545, 547, 552, 558, 558, 560, 577, 579, 599, 601, 614, 648, 664], "highest_longitudinal_frequency_at_gamma_cm-1": 679, "frequencies_at_zone_boundary_cm-1": {"q = (1/2, 0, 1/2)": [45, 59, 62, 63, 73, 80, 85, 88, 89, 100, 114, 116, 116, 121, 144, 148, 152, 197, 198, 199, 206, 208, 210, 215, 229, 233, 244, 255, 261, 267, 268, 269, 269, 285, 287, 295, 295, 300, 303, 314, 319, 321, 327, 327, 333, 334, 342, 347, 348, 358, 364, 375, 385, 390, 395, 396, 402, 405, 415, 433, 437, 448, 448, 457, 457, 461, 464, 467, 467, 473, 476, 482, 491, 492, 496, 496, 497, 501, 511, 512, 517, 519, 528, 532, 535, 550, 551, 553, 555, 559, 569, 574, 585, 595, 608, 628, 646, 657, 680], "q = (0, 1/2, 1/2)": [51, 51, 61, 62, 62, 74, 79, 91, 96, 102, 102, 114, 115, 121, 145, 175, 177, 183, 189, 194, 207, 216, 219, 224, 237, 244, 248, 250, 252, 254, 255, 256, 259, 285, 286, 290, 291, 296, 302, 304, 308, 314, 325, 325, 331, 343, 352, 358, 362, 367, 372, 380, 390, 392, 395, 403, 415, 423, 423, 431, 436, 438, 440, 444, 454, 454, 463, 465, 471, 476, 480, 490, 491, 496, 497, 504, 505, 510, 511, 515, 522, 531, 537, 540, 542, 545, 548, 553, 558, 563, 568, 572, 577, 598, 609, 611, 623, 654, 663], "q = (0, 0, 1)": [51, 53, 58, 62, 67, 70, 84, 91, 93, 106, 107, 109, 115, 129, 134, 143, 170, 174, 197, 197, 211, 213, 219, 230, 231, 238, 239, 252, 257, 258, 263, 269, 271, 282, 284, 300, 301, 305, 306, 306, 309, 311, 319, 333, 335, 338, 352, 365, 365, 365, 365, 380, 385, 386, 393, 398, 414, 422, 424, 428, 436, 445, 446, 455, 456, 457, 465, 470, 473, 481, 483, 484, 491, 498, 501, 502, 504, 507, 510, 511, 514, 538, 539, 540, 540, 550, 551, 554, 554, 555, 558, 567, 568, 582, 608, 610, 633, 638, 693], "q = (1/2, 1/2, 0)": [56, 57, 64, 67, 70, 74, 93, 94, 96, 108, 110, 111, 118, 122, 136, 164, 170, 185, 195, 198, 205, 211, 222, 227, 228, 237, 241, 243, 258, 259, 264, 268, 270, 271, 284, 286, 291, 299, 308, 308, 318, 324, 324, 327, 335, 338, 345, 348, 357, 359, 370, 374, 390, 391, 395, 401, 406, 408, 414, 414, 434, 444, 445, 448, 456, 457, 465, 466, 467, 468, 481, 482, 487, 489, 496, 499, 502, 504, 509, 514, 520, 526, 529, 531, 540, 542, 552, 557, 564, 568, 568, 579, 594, 598, 614, 628, 635, 639, 666]}, "dispersion_cm-1": {"(ζ, 0, 0)": {"ζ = 0": [0, 0, 0, 50, 65, 69, 70, 91, 96, 96, 108, 112, 121, 128, 131, 148, 166, "…", 601, 614, 648, 664, 679], "ζ = 1/2*": [45, 58, 59, 67, 74, 80, 86, 87, 95, 102, 106, 108, 119, 124, 144, "…", 617, 621, 651, 652, 680], "ζ = 1": [51, 53, 58, 63, 67, 70, 84, 91, 93, 106, 107, 109, 115, 129, 134, "…", 608, 610, 633, 638, 693]}, "(0, ζ, 0)": {"ζ = 0": [0, 0, 0, 50, 62, 69, 74, 91, 96, 96, 108, 112, 121, 128, 131, 148, 166, "…", 601, 614, 648, 662, 664], "ζ = 1/2*": [47, 53, 54, 66, 66, 74, 80, 87, 98, 102, 102, 110, 113, 127, 146, "…", 610, 611, 625, 641, 674], "ζ = 1": [51, 53, 58, 63, 67, 70, 84, 91, 93, 106, 107, 109, 115, 129, 134, "…", 608, 610, 633, 638, 693]}, "(0, 0, ζ)": {"ζ = 0": [0, 0, 0, 50, 62, 69, 70, 94, 96, 96, 108, 112, 121, 128, 131, 148, 166, "…", 601, 609, 628, 648, 669], "ζ = 1/2*": [35, 39, 51, 59, 62, 70, 76, 82, 91, 103, 108, 118, 119, 123, 132, "…", 603, 612, 631, 641, 684], "ζ = 1": [51, 53, 58, 63, 67, 70, 84, 91, 93, 106, 107, 109, 115, 129, 134, "…", 608, 610, 633, 638, 693]}}, "density_of_states": {"bin_width_cm-1": 40, "percent_of_modes": [0, 6, 7, 3, 4, 7, 8, 8, 7, 6, 6, 10, 10, 8, 5, 3, 2, 0]}, "mean_frequency_cm-1": 356, "mean_frequency_by_element_cm-1": {"Cs": 77, "Li": 432, "Pb": 135, "O": 368}, "debye_temperature_of_the_mean_frequency_K": 683, "widest_gap_cm-1": 0, "zero_point_energy_meV_per_atom": 66.2, "vibrational_free_energy_meV_per_atom": {"50 K": 66, "100 K": 64, "200 K": 56, "298 K": 40, "600 K": -44, "1000 K": -211}, "vibrational_entropy_J_per_K_mol_atoms": {"50 K": 1.4, "100 K": 4.5, "200 K": 11.9, "298 K": 18.8, "600 K": 33.8, "1000 K": 46.0}, "isochoric_heat_capacity_J_per_K_mol_atoms": {"50 K": 2.7, "100 K": 6.9, "200 K": 14.8, "298 K": 19.1, "600 K": 23.2, "1000 K": 24.3}, "isochoric_specific_heat_at_298_K_J_per_g_K": 0.522, "mean_on_site_force_constant_N_per_m": {"Cs": 56, "Li": 84, "Pb": 341, "O": 144}, "rms_displacement_along_one_axis_at_298_K_Å": {"Cs": 0.113, "Li": 0.11, "Pb": 0.065, "O": 0.086}, "rms_displacement_along_one_axis_at_0_K_Å": {"Cs": 0.043, "Li": 0.081, "Pb": 0.028, "O": 0.058}, "rms_displacement_by_axis_at_298_K_Å": {"Cs": {"a": 0.101, "b": 0.131, "c": 0.106}, "Li": {"a": 0.101, "b": 0.116, "c": 0.111}, "Pb": {"a": 0.063, "b": 0.069, "c": 0.063}, "O": {"a": 0.081, "b": 0.089, "c": 0.089}}}, "structure": {"cell": {"a": 7.323, "b": 7.994, "c": 12.95}, "sites": [["Cs", "4e", 0.2665, 0, 0], ["Li", "4g", 0, 0.3432, 0], ["Li", "8l", 0, 0.3543, 0.2683], ["Li", "16o", 0.2273, 0.3451, 0.1352], ["Pb", "2c", 0.5, 0.5, 0], ["Pb", "4i", 0, 0, 0.2298], ["O", "4f", 0.2056, 0.5, 0], ["O", "8l", 0, 0.1847, 0.3722], ["O", "8l", 0, 0.2208, 0.1318], ["O", "8m", 0.2908, 0, 0.2506]], "relaxed_in": "r²SCAN", "starting_structure": "a calculated one from the Materials Cloud three-dimensional crystals database, as copied in the data set Massive Atomic Diversity"}, "ground_state": {"method": "r²SCAN", "program": "dft", "energy_above_hull_meV_per_atom": 0, "magnetic_order": "none"}, "notes_on_the_results": {"notes": ["The zone's boundary is listed only where a wave doubles the cell. The softest mode there has 85% of its kinetic energy on Cs, and moves the atoms mostly along b. Cs moves furthest.", "The spectrum has no gap wider than 6 cm⁻¹."]}, "run_times": {"this_property": ["r²SCAN single point (33 atoms, 4×4×4 k-mesh): 25 s on 4 vCPUs (AMD EPYC).", "r²SCAN single point, 134 runs: from 14 s (33 atoms, 4×4×4 k-mesh) to 39 s (66 atoms, 32 k-points) on 16 vCPUs (AMD EPYC), summing to 59 min.", "r²SCAN DFPT permittivity and Born charges with their ground state (33 atoms, 48 k-points, further k-points of its own for the field's response): 21 s on 16 vCPUs (AMD EPYC).", "phonopy, phonon spectrum and thermal properties from given force constants (33 atoms): 17 s on 4 vCPUs (AMD EPYC).", "phonopy, phonon density of states from given force constants (33 atoms): 8 s on 4 vCPUs (AMD EPYC).", "phonopy, phonon dispersion from given force constants (33 atoms): 2 s on 4 vCPUs (AMD EPYC).", "Together these used 16 vCPU-hours."]}}